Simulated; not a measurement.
{"formula": "La2IrSn8", "space_group": "P4/mmm", "property": "plasma frequency and Fermi velocity", "method": {"name": "r²SCAN", "program": "The DFT code and BoltzTraP2 26.3.1", "known_error": "In our tests on 28 metals, its plasma frequencies missed the measured ones by 13% in the median and were mostly too high, most of all in the magnets Fe and FeSn, at 1.7 and 2.6 times the measured."}, "notes": ["BoltzTraP2 interpolated the bands from 3360 irreducible k-points. The sums over the Fermi surface are at 300 K, without spin–orbit coupling. The plasma frequency is Drude's, unscreened. All electrons are taken to have one mean free path λ, which isn't calculated. Correlations that make electrons heavier are left out.", "The remaining notes are on the crystal's structure and ground state.", "r²SCAN puts grey tin, the reference for Sn, about 0.1 eV per atom too far below white tin, the metal (against the real difference in Mehl et al., arXiv:2010.07168). So a metal's formation energy can be about 0.1 eV too high for each Sn atom, as our fit to measured intermetallics also finds, with a wide scatter. That changes its energy above the hull only where elemental Sn is a competing phase."], "structure": {"cell": {"a": 4.763, "c": 12.507}, "sites": [["La", "2g", 0, 0, 0.3125], ["Ir", "1a", 0, 0, 0], ["Sn", "2e", 0, 0.5, 0.5], ["Sn", "2h", 0.5, 0.5, 0.3008], ["Sn", "4i", 0, 0.5, 0.1196]], "relaxed_in": "r²SCAN", "starting_structure": "a calculated one from the Alexandria database"}, "values": {"plasma_frequency_eV": 3.29, "rms_fermi_velocity_1e5_m_per_s": 5.52, "resistivity_times_mean_free_path_1e-16_ohm_m2": 27.3, "lowest_plasma_frequency_eV": 2.55, "highest_plasma_frequency_eV": 3.6, "resistivity_times_mean_free_path_along_best_axis_1e-16_ohm_m2": 23.9, "resistivity_times_mean_free_path_along_worst_axis_1e-16_ohm_m2": 38.6}, "ground_state": {"method": "r²SCAN", "program": "dft", "energy_above_hull_meV_per_atom": 59, "magnetic_order": "none"}, "notes_on_the_results": {"notes": ["The plasma frequency is 3.60 eV in the ab plane and 2.55 along c, with a root mean square of 3.29. On their own k-mesh, these sums have 0.35 states per eV and atom at the Fermi level.", "The resistivity times λ is 23.9 × 10⁻¹⁶ Ω m² in the ab plane and 38.6 along c, with a harmonic mean of 27.3."]}, "run_times": {"this_property": ["r²SCAN single point with band energies (11 atoms, 192 k-points, bands at 40 k-points): 23 s on 4 vCPUs (AMD EPYC).", "r²SCAN single point with band energies, 11 runs (11 atoms, 192 k-points): from 11 s (bands at 84 k-points) to 70 s (bands at 1,680 k-points) on 16 vCPUs (AMD EPYC), summing to 6.5 min.", "BoltzTraP2, band interpolation and Boltzmann transport, 5 runs (11 atoms, 5 bands): from 5 s (40 irreducible k-points) to 14 s (1,245 irreducible k-points) on 4 vCPUs (AMD EPYC), summing to 38 s.", "BoltzTraP2, band interpolation and Boltzmann transport (11 atoms, 5 bands, 3,360 irreducible k-points): 58 s on 32 vCPUs (AMD EPYC).", "Together these used 2.3 vCPU-hours."]}}